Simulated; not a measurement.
{"formula": "Sr2OTe", "space_group": "P4/nmm", "property": "phonon spectrum", "method": {"name": "harmonic phonons by finite displacements in r²SCAN+rVV10", "program": "The DFT code for the forces and phonopy 4.13 for the interpolation, with our own scripts for the force constants and sums", "known_error": "In our tests of r²SCAN on insulators without moments, the highest optical frequency at Γ, without any longitudinal shift, was typically 1.3% from the measured one (91 crystals) and the entropy at 298 K 1.2% (62), with nine in ten within about 6 and 4%, but one soft polar mode was 30% too low."}, "notes": ["The force constants are from frozen waves at 8 distinct wavevectors, on a superlattice that is at least 13 Å across.", "The LO–TO splitting is from Born charges and ε∞ found by perturbation theory with r²SCAN.", "The optical frequencies at Γ are without the shift of the longitudinal modes.", "The sums over the modes are given whether or not the crystal survives to each temperature, and leave out anharmonicity and thermal expansion.", "An instability between the calculated wavevectors could be missed, as could a weak one to a uniform strain.", "The Debye temperature is that of a Debye spectrum with the same mean frequency, and can lie far from the usual one, which rests on the sound waves.", "The dispersion's lines are in the reciprocal axes of the conventional cell, and run from Γ up to the wave that doubles the primitive cell. A point with * is interpolated, which is least sure for the lowest branches, and can make a real mode imaginary. At ζ = 0 the longitudinal modes have their shift for that direction.", "The values leave out spin–orbit coupling.", "The remaining notes are on the crystal's structure and ground state.", "The gap in r²SCAN+rVV10 is typically 20 to 30% too narrow, by our tests.", "With spin–orbit coupling a gap in r²SCAN+rVV10 is usually too narrow, so it needn't be nearer the real one than the gap without."], "structure": {"origin_choice": 2, "cell": {"a": 4.76, "c": 9.461}, "sites": [["Sr", "2a", 0.75, 0.25, 0], ["Sr", "2c", 0.25, 0.25, 0.3312], ["O", "2c", 0.25, 0.25, 0.0826], ["Te", "2c", 0.25, 0.25, 0.6928]], "relaxed_in": "r²SCAN+rVV10", "starting_structure": "a calculated one, made by putting other elements into a structure from the Materials Project or the Crystallography Open Database and relaxing it with the learned potential PET-OMat"}, "values": {"has_imaginary_modes": false, "highest_frequency_cm-1": 471, "optical_frequencies_at_gamma_cm-1": [50, 50, 73, 73, 79, 90, 90, 118, 118, 120, 120, 136, 172, 172, 177, 285, 285, 285, 285, 392, 402], "highest_longitudinal_frequency_at_gamma_cm-1": 471, "frequencies_at_zone_boundary_cm-1": {"Z": [29, 29, 36, 36, 68, 75, 75, 75, 79, 97, 117, 117, 121, 121, 154, 168, 172, 172, 284, 284, 286, 286, 408, 469], "M": [46, 46, 70, 70, 78, 78, 89, 89, 100, 100, 124, 124, 125, 125, 132, 132, 220, 220, 299, 299, 359, 359, 393, 393], "A": [61, 61, 66, 66, 80, 80, 89, 89, 101, 101, 120, 120, 122, 122, 128, 128, 221, 221, 300, 300, 367, 367, 392, 392], "X": [62, 62, 83, 83, 86, 86, 95, 95, 100, 100, 116, 116, 133, 133, 158, 158, 176, 176, 288, 288, 350, 350, 385, 385], "R": [66, 66, 80, 80, 85, 85, 95, 95, 101, 101, 130, 130, 133, 133, 140, 140, 177, 177, 288, 288, 346, 346, 397, 397]}, "dispersion_cm-1": {"(ζ, 0, 0)": {"ζ = 0": [0, 0, 0, 50, 50, 73, 76, 79, 90, 90, 118, 120, 120, 136, 140, 173, 173, 177, 285, 285, 285, 367, 392, 402], "ζ = 1/8*": [17, 27, 33, 55, 58, 78, 81, 85, 88, 90, 116, 119, 120, 136, 142, 170, 173, 180, 285, 286, 294, 362, 387, 405], "ζ = 1/4*": [34, 52, 57, 66, 74, 84, 87, 90, 91, 104, 112, 113, 119, 138, 149, 162, 170, 186, 286, 287, 317, 354, 378, 407], "ζ = 3/8*": [50, 67, 72, 78, 82, 82, 94, 97, 98, 105, 116, 116, 117, 146, 149, 161, 166, 185, 287, 288, 342, 350, 373, 400], "ζ = 1/2": [62, 62, 83, 83, 86, 86, 95, 95, 100, 100, 116, 116, 133, 133, 158, 158, 176, 176, 288, 288, 350, 350, 385, 385]}, "(ζ, ζ, 0)": {"ζ = 0": [0, 0, 0, 50, 50, 73, 76, 79, 90, 90, 118, 120, 120, 136, 140, 173, 173, 177, 285, 285, 285, 367, 392, 402], "ζ = 1/8*": [14, 24, 56, 57, 67, 76, 84, 87, 90, 96, 116, 119, 121, 134, 143, 167, 172, 182, 287, 288, 301, 358, 384, 406], "ζ = 1/4": [29, 45, 67, 81, 83, 83, 93, 93, 93, 107, 117, 121, 123, 127, 144, 163, 166, 199, 292, 294, 342, 350, 370, 407], "ζ = 3/8*": [42, 57, 70, 74, 75, 87, 90, 96, 99, 109, 116, 117, 124, 124, 132, 146, 204, 214, 297, 297, 353, 361, 379, 399], "ζ = 1/2": [46, 46, 70, 70, 78, 78, 89, 89, 100, 100, 124, 124, 125, 125, 132, 132, 220, 220, 299, 299, 359, 359, 393, 393]}, "(0, 0, ζ)": {"ζ = 0": [0, 0, 0, 50, 50, 73, 73, 79, 90, 117, 118, 118, 120, 120, 136, 173, 173, 178, 285, 285, 285, 285, 402, 471], "ζ = 1/8*": [8, 8, 19, 48, 48, 73, 73, 79, 90, 113, 118, 118, 121, 121, 140, 172, 172, 177, 285, 285, 285, 285, 403, 471], "ζ = 1/4*": [16, 16, 38, 45, 45, 74, 74, 79, 90, 104, 118, 118, 121, 121, 146, 172, 172, 174, 285, 285, 286, 286, 405, 470], "ζ = 3/8*": [24, 24, 40, 40, 56, 74, 74, 79, 84, 98, 118, 118, 121, 121, 151, 170, 172, 172, 284, 284, 286, 286, 407, 469], "ζ = 1/2": [29, 29, 36, 36, 68, 75, 75, 75, 79, 97, 117, 117, 121, 121, 154, 168, 172, 172, 284, 284, 286, 286, 408, 469]}}, "density_of_states": {"bin_width_cm-1": 25, "percent_of_modes": [0, 4, 10, 23, 17, 9, 6, 4, 2, 0, 0, 9, 1, 4, 3, 4, 3, 0, 0]}, "mean_frequency_cm-1": 167, "mean_frequency_by_element_cm-1": {"Sr": 125, "O": 331, "Te": 86}, "debye_temperature_of_the_mean_frequency_K": 320, "widest_gap_cm-1": 63, "branch_groups": [{"branches": 18, "range_cm-1": [0, 221], "kinetic_energy_percent": {"Sr": 65, "Te": 33}}, {"branches": 6, "range_cm-1": [284, 471], "kinetic_energy_percent": {"O": 94}}], "zero_point_energy_meV_per_atom": 31.0, "vibrational_free_energy_meV_per_atom": {"50 K": 30, "100 K": 25, "200 K": 3, "298 K": -30, "600 K": -173, "1000 K": -422}, "vibrational_entropy_J_per_K_mol_atoms": {"50 K": 5.2, "100 K": 14.2, "200 K": 27.5, "298 K": 36.4, "600 K": 53.2, "1000 K": 65.8}, "isochoric_heat_capacity_J_per_K_mol_atoms": {"50 K": 9.4, "100 K": 16.3, "200 K": 21.5, "298 K": 23.2, "600 K": 24.5, "1000 K": 24.8}, "isochoric_specific_heat_at_298_K_J_per_g_K": 0.291, "mean_on_site_force_constant_N_per_m": {"Sr": 97, "O": 108, "Te": 61}, "rms_displacement_along_one_axis_at_298_K_Å": {"Sr": 0.105, "O": 0.099, "Te": 0.107}, "rms_displacement_along_one_axis_at_0_K_Å": {"Sr": 0.044, "O": 0.06, "Te": 0.041}, "rms_displacement_by_axis_at_298_K_Å": {"Sr": {"c": 0.111, "perpendicular to c": 0.103}, "O": {"c": 0.095, "perpendicular to c": 0.101}, "Te": {"c": 0.106, "perpendicular to c": 0.107}}}, "ground_state": {"method": "r²SCAN+rVV10", "program": "dft", "energy_above_hull_meV_per_atom": 1, "magnetic_order": "none"}, "notes_on_the_results": {"notes": ["The zone's boundary is listed only where a wave doubles the cell. The softest mode there has 60% of its kinetic energy on Sr and 34% on Te, and moves the atoms mostly perpendicular to c."]}, "run_times": {"this_property": ["r²SCAN+rVV10 single point, 33 runs: from 18 s (8 atoms, 128 k-points) to 2.9 min (32 atoms, 32 k-points) on 4 vCPUs, summing to 38 min.", "r²SCAN DFPT permittivity and Born charges with their ground state (8 atoms, 64 k-points, further k-points of its own for the field's response): 31 s on 4 vCPUs (Intel Xeon 6975P-C).", "phonopy, phonon spectrum and thermal properties from given force constants (8 atoms): 2 s on 4 vCPUs (Intel Xeon).", "phonopy, phonon density of states from given force constants (8 atoms): 1 s on 4 vCPUs (Intel Xeon).", "phonopy, phonon dispersion from given force constants (8 atoms): 1 s on 4 vCPUs (Intel Xeon).", "Together these used 2.6 vCPU-hours."]}}